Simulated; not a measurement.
{"formula": "LaAu5Si2", "space_group": "Immm", "property": "electric field gradients and quadrupole couplings", "method": {"name": "r²SCAN", "program": "dft", "known_error": "These runs use's own PAW data, which differ from the ground state's."}, "notes": ["The gradients are for atoms at rest. Vzz is the tensor's principal value of largest size. A coupling is the size of eQVzz/h, for the isotope's tabulated quadrupole moment Q (Stone, IAEA, INDC(NDS)-0833, 2021). A site's number counts its element's sites in the structure's order.", "Spin–orbit coupling is left out, which can move the gradients at and beside Au. In our tests it moved some heavy elements' by next to nothing, and Bi's in Bi₂Se₃ by over half."], "caution": "Some of these results are doubtful; see the notes after them.", "values": {"sites": {"La": {"Vzz_1e21_V_per_m2": 4.81, "asymmetry": 0.92, "isotope": "139La", "quadrupole_coupling_size_MHz": 24.0, "highest_NQR_line_MHz": 4.66}, "Au1": {"Vzz_1e21_V_per_m2": 23.6, "asymmetry": 0.95, "Vzz_axis": "along b", "isotope": "197Au", "quadrupole_coupling_size_MHz": 312, "highest_NQR_line_MHz": 178}, "Au2": {"Vzz_1e21_V_per_m2": -14.1, "asymmetry": 0.15, "Vzz_axis": "along b", "isotope": "197Au", "quadrupole_coupling_size_MHz": 186, "highest_NQR_line_MHz": 93.6}, "Si": {"Vzz_1e21_V_per_m2": 2.68, "asymmetry": 0.69}}}, "structure": {"cell": {"a": 4.334, "b": 7.145, "c": 10.016}, "sites": [["La", "2a", 0, 0, 0], ["Au", "2d", 0.5, 0, 0.5], ["Au", "8l", 0, 0.2002, 0.3535], ["Si", "4j", 0.5, 0, 0.2543]], "relaxed_in": "r²SCAN", "starting_structure": "a calculated one from the Alexandria database"}, "ground_state": {"method": "r²SCAN", "program": "dft", "energy_above_hull_meV_per_atom": 34, "magnetic_order": "none"}, "notes_on_the_results": {"notes": ["By Löwdin's projections in the DFT code, Au1's d orbitals hold 9.66 electrons, and dxy + dx²−y² − (dxz + dyz)/2 − dz² is −0.07, with z along the axis of Vzz; Au2's d orbitals hold 9.63 electrons, and dxy + dx²−y² − (dxz + dyz)/2 − dz² is +0.08, with z along the axis of Vzz. These counts move charge from anions to cations, so they compare only between sites with like neighbours, and to about 0.03 electron. A positive imbalance makes Vzz more positive, but uneven p orbitals, which aren't counted, often outweigh it.", "The gradient at Au1 and Au2 is less sure than the known error says. Those of linear gold(I) were 11 to 38% too small, and those of square-planar gold(III) up to 1.9 mm/s off, most of all where the measured one is near zero.", "At La and Si, a coarser mesh of k-points may change the gradient by up to a quarter, or by 0.04 × 10²¹ V/m² where it is small.", "Where the asymmetry is near 1, Vzz's sign and axis say little."]}, "run_times": {"this_property": ["r²SCAN single point with electric field gradients (8 atoms, 2,560 k-points): 2.8 min on 4 vCPUs (Intel Xeon).", "r²SCAN single point with electric field gradients on a coarser k-mesh as a check (8 atoms, 1,215 k-points): 15 s on 4 vCPUs (AMD EPYC).", "r²SCAN single point (8 atoms, 576 k-points): 29 s on 4 vCPUs (AMD EPYC).", "Together these used 14 vCPU-minutes."]}}